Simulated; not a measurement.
{"formula": "NaClO3", "space_group": "P2_13", "property": "relaxed structure and ground state", "method": {"name": "r²SCAN", "program": "ABINIT 10.8.3", "in_general": "The crystal is relaxed with density functional theory in ABINIT, a plane-wave PAW code, using r²SCAN, a meta-GGA functional, with spin. DFT starts from a learned potential's guess (PET-MAD or PET-OMat) where that lies near the starting structure, and from the starting structure too where the guess goes far. A few collinear magnetic orders are tried wherever a moment survives, and the relaxation keeps the starting symmetry unless such an order lowers it. All this is at 0 K, for perfectly ordered crystals, without zero-point energy, spin–orbit coupling, a Hubbard U or long-range dispersion forces. ABINIT's PAW files are the JTH set, which was made with PBE.", "caveats": ["With this program's PAW files, the formation energies of some oxides, nitrides and fluorides lay 0.04 to 0.07 eV per atom from another program's in tests."]}, "values": {"volume_Å3_per_atom": 14.09, "density_g_per_cm3": 2.51, "formation_energy_eV_per_atom": -0.689, "band_gap_eV": 6.16, "least_direct_gap_eV": 6.16, "magnetic_order": "none"}, "structure": {"cell": {"a": 6.556}, "sites": [["Na", "4a", 0.0692, 0.0692, 0.0692], ["Cl", "4a", 0.4158, 0.4158, 0.4158], ["O", "12b", 0.0027, 0.1995, 0.4063]], "relaxed_in": "r²SCAN", "starting_structure": "a measured one from the Crystallography Open Database", "before_relaxation": {"space_group": "P2_13", "cell": {"a": 6.57}, "sites": [["Na", "4a", 0.064, 0.064, 0.064], ["Cl", "4a", 0.417, 0.417, 0.417], ["O", "12b", 0, 0.197, 0.408]]}}, "measured": ["Measured at an unlisted temperature: a = 6.570 Å (Zeitschrift für Kristallographie 71, 517, 1929; COD 1010216). Cells that old were often given in kX units, and so may be 0.2% too short. The relaxed volume is 0.6% smaller. In the measured cell, the relaxed fractional coordinates put every atom within 0.06 Å of its measured place."], "notes_on_the_results": {"notes": ["Relaxed NaClO₃: space group P2_13, 20 atoms in the primitive cell, 14.09 Å³ per atom, 2.51 g/cm³", "Neighbours: Na has 6 O (3 at 2.41 and 3 at 2.47 Å) [NaO₆ octahedron, angles 84 to 105°]. Cl has 3 O at 1.50 Å. O has 1 Cl at 1.50 Å and 2 Na at 2.41 and 2.47 Å.", "Formation energy: −0.689 eV per atom, from bcc Na (space group Im-3m), Cl₂ molecules and O₂ molecules.", "Magnetism: no moments survive from a start with parallel spins.", "Band gap (r²SCAN): 6.16 eV, direct, at a point near k = (0.4, 0, 0). Here k is in the reciprocal axes of the conventional cell."]}, "run_times": {"this_calculation": ["ABINIT, r²SCAN single point, 2 runs (20 atoms): 3.6 min (3×3×3 k-mesh, spin-polarised, light settings) and 3.9 min (5×5×5 k-mesh) on 16 vCPUs (AMD EPYC).", "The learned potential PET-OMat, finite-difference Hessian to precondition DFT's relaxation (20 atoms): 8 s on 4 vCPUs (AMD EPYC).", "ABINIT, r²SCAN relaxation (20 atoms, 3×3×3 k-mesh, 4 steps): 9.4 min on 16 vCPUs (AMD EPYC).", "ABINIT, r²SCAN single point with band energies (20 atoms, 32 k-points, bands at 45 k-points): 3.8 min on 16 vCPUs (AMD EPYC).", "Together these used 5.5 vCPU-hours."]}}